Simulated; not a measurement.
{"formula": "CaCo(AsO4)F", "space_group": "C2/c", "property": "orbital make-up of the electronic states", "method": {"name": "r²SCAN+U (U = 2.3 eV on Co), with Löwdin's projections of the states", "program": "our DFT code", "known_error": "In our tests on eleven compounds of Cr to Ni, VASP's U, which acts on other orbitals than our DFT code's, gave the d states 1 to 9 points more of the valence edge, in one made the lowest empty state another band's, and moved the d states' centre up by up to 0.4 eV and the anion's p down by up to 0.6 in the five where those were compared, while another choice of orbitals often changes a share by 10 to 60% of itself."}, "notes": ["Our DFT code projects the states on free atoms' orbitals, made orthogonal by Löwdin's method, and our own script averages over energy, so counts and shares are approximate.", "A shell's centre is the mean energy of the middle 80% of its filled states, over all its element's atoms, and its marks are the means around their 10% and 90% points. Its count includes its share of the bonds, so a formally empty shell has one too.", "What a shell has below the lowest energy that is counted, as in the 2s bands of N, O and F, is left out, so its count can be short.", "Energies are from the valence-band top, and states are counted down to −12 eV, or −17 for As 4s. A shell may have gaps between its marks, so its centre is a mean and needn't be a level. Weight in a distant band can pull a mark far out, and the centre too.", "The U lowers the filled states of the shell that it acts on and raises the empty ones, so these figures depend on its size.", "The shares of the highest filled and the lowest empty state are means over any states that are degenerate with them. Those within 0.3 eV can differ, since a flatter band nearby can outweigh that state.", "The empty d shell of Ca is projected on for the shares, and not for the counts.", "The d shell of Ca is wide enough to take in part of the neighbours' states, so its weight in the filled states can be too high.", "The remaining notes are on the crystal's structure and ground state.", "In our tests on oxides, the gap in r²SCAN with a U missed measured ones by 0.5 eV on average, and was about as often too wide as too narrow.", "r²SCAN+U can choose the wrong magnetic order, or give one to a crystal that really has none."], "caution": "Some of these results are doubtful; see the notes after them.", "structure": {"cell": {"a": 6.726, "b": 9.038, "c": 7.147, "beta": 114.42}, "sites": [["Ca", "4e", 0, 0.3366, 0.25], ["Co", "4a", 0, 0, 0], ["As", "4e", 0, 0.6808, 0.25], ["O", "8f", 0.116, 0.2157, 0.6241], ["O", "8f", 0.1771, 0.4367, 0.9254], ["F", "4e", 0, 0.0918, 0.25]], "relaxed_in": "r²SCAN+U (U = 2.3 eV on Co)", "starting_structure": "a calculated one from the Open Quantum Materials Database"}, "values": {"filled_shells": {"Co 3d": {"electrons_per_atom": 7.2, "centre_eV": -2.16, "lower_mark_eV": -5.4, "upper_mark_eV": -0.1}, "As 4s": {"electrons_per_atom": 0.5, "centre_eV": -9.05, "lower_mark_eV": -9.2, "upper_mark_eV": -7.9}, "As 4p": {"electrons_per_atom": 1.2, "centre_eV": -5.41, "lower_mark_eV": -6.2, "upper_mark_eV": -3.4}, "O 2p": {"electrons_per_atom": 5.1, "centre_eV": -3.16, "lower_mark_eV": -6.3, "upper_mark_eV": -1.4}, "F 2p": {"electrons_per_atom": 5.7, "centre_eV": -4.54, "lower_mark_eV": -6.1, "upper_mark_eV": -2.2}}, "shares_within_0.3_eV_of_the_valence_band_top_percent": {"Co 3d": 81, "O 2p": 13, "F 2p": 5, "the rest": 1}, "shares_within_0.3_eV_of_the_conduction_band_bottom_percent": {"Co 3d": 31, "As 4s": 12, "O 2p": 12, "Ca 3d": 1, "F 2p": 1, "the rest": 44}, "shares_of_the_highest_filled_state_percent": {"Co 3d": 75, "O 2p": 17, "F 2p": 7, "the rest": 1}, "shares_of_the_lowest_empty_state_percent": {"As 4s": 16, "O 2p": 14, "Co 3d": 1, "Ca 3d": 1, "the rest": 68}}, "ground_state": {"method": "r²SCAN+U", "program": "our DFT code", "energy_above_hull_meV_per_atom": 0, "magnetic_order": "antiferromagnetic"}, "notes_on_the_results": {"notes": ["The rest of the states lies in shells that aren't named, such as most elements' outer s, or in no orbital, as between the atoms. At the conduction-band bottom it is so large that the named shells are a poor description. Most metals' empty p shells aren't projected on, so their neighbours' counts and shares take in part of that weight.", "The remaining notes are on the crystal's structure and ground state.", "The electrons with a U may settle in several states, and this is the lowest that a search found in this cell."]}, "run_times": {"this_property": ["Our DFT code, r²SCAN+U single point with density of states, 2 runs (32 atoms, 48 k-points, 486-point k-mesh for the density of states, spin-polarised): 2.5 to 3.1 min each on 16 vCPUs (AMD EPYC).", "Of these, the runs added for the analysis of the shells (methods run: r²SCAN+U) used 39 vCPU-minutes.", "Of these, the runs added for the analysis of the band edges (methods run: r²SCAN+U) used 50 vCPU-minutes.", "A calculation may also rest on runs that weren't added for it."]}}